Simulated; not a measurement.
{"formula": "Hf3GeO8", "space_group": "I-42m", "property": "refractive index and optical absorption", "method": {"name": "r²SCAN by independent particles, moved to HSE06's gap, without excitons, local fields, phonons or spin–orbit coupling", "program": "dft", "known_error": "In our tests on 54 crystals with direct gaps over 1.2 eV, it missed the refractive index measured below the gap by 3% on average, while Abbe numbers were about a quarter too high, and absorption near the edge was often only half the measured."}, "notes": ["The onsets share the error of HSE06's gap. In our tests on 19 crystals other than halides to which it gave over 6 eV, HSE06 missed the measured gap, mostly an edge of absorption, by 0.65 eV on average, and was usually too narrow.", "Coordinates of k are in the reciprocal axes of the conventional cell.", "The remaining notes are on the crystal's structure and ground state.", "The gap in r²SCAN is typically 20 to 30% too narrow, by our tests."], "caution": "Some of these results are doubtful; see the notes after them.", "structure": {"cell": {"a": 4.984, "c": 10.441}, "sites": [["Hf", "2a", 0, 0, 0], ["Hf", "4d", 0, 0.5, 0.25], ["Ge", "2b", 0, 0, 0.5], ["O", "8i", 0.1966, 0.1966, 0.1599], ["O", "8i", 0.2148, 0.2148, 0.4113]], "relaxed_in": "r²SCAN", "starting_structure": "a calculated one from the Materials Project"}, "values": {"refractive_index_at_long_wavelengths": 2.05, "electronic_permittivity": 4.19, "refractive_index_at_589_nm": 2.08, "refractive_index_at_589_nm_by_polarisation": {"across c": 2.1, "along c": 2.03}, "birefringence_at_long_wavelengths": 0.063, "birefringence_at_589_nm": 0.067, "abbe_number": 52, "onset_of_direct_absorption_at_1_per_μm_eV": 6.59, "onset_above_band_gap_eV": 0.21, "onset_of_direct_absorption_at_10_per_μm_eV": 6.76, "direct_absorption_at_589_nm_per_μm": 0, "efficiency_of_an_ideal_solar_cell_0.5_μm_thick_by_direct_absorption_percent": 0.0}, "ground_state": {"method": "r²SCAN", "program": "dft", "energy_above_hull_meV_per_atom": 12, "magnetic_order": "none"}, "notes_on_the_results": {"notes": ["Every transition is moved up by 1.18 eV, which makes the least direct gap 6.57 eV, as in HSE06. The band gap in HSE06 is 6.38 eV, and without phonons nothing is absorbed between the two.", "The transition across r²SCAN's least direct gap, at a point near k = (0.53, 0, 0), is weak: its Kane energy 2|p|²/m is 0.32 eV, as a mean over polarisations (0.08 across c and 0.81 along c). The first transition at that point whose mean Kane energy is 1 eV or more lies 0.40 eV higher.", "The polarisations' onsets lie close together: their spread, from where one reaches 1 per μm to where all do, is 0.07 eV.", "Up to 14 eV, the mean ε₂, smoothed, has peaks of 5.3 at 7.9 eV, 5.5 at 8.6 eV, 6.9 at 10.6 eV and 6.8 at 11.2 eV.", "Spin–orbit coupling, which is left out, narrows the least direct gap by 0.08 eV, and may move the onsets by as much."]}, "run_times": {"this_property": ["HSE06 single point with band energies (12 atoms, 75 k-points, bands at 6 k-points): 43 s on 16 vCPUs (AMD EPYC).", "r²SCAN single point with independent-particle optics, 2 runs (12 atoms, 128 k-points): 11 s (1 k-point for the optics, 36 empty bands) and 1.7 min (47 empty bands) on 4 vCPUs (AMD EPYC).", "Together these used 19 vCPU-minutes."]}}